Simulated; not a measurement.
{"formula": "Au3Ge2Bi2", "space_group": "C2/m", "property": "Bader charges", "method": {"name": "r²SCAN+rVV10, with Bader's analysis of the density", "program": "our DFT code", "known_error": "In our tests on over 100 crystals, our DFT code's and VASP's mean charges of an element differed by 0.01 e in the median, and by about 0.3 e at most, in perchlorates, where our DFT code's match a calculation with all the electrons."}, "notes": ["Sites are numbered by element in the order of the structure's list, and are given only where an element's atoms differ by 0.05 e or more.", "A Bader charge is not an oxidation state: in a salt it's usually smaller, and in an alloy it also counts how the atoms share the space.", "Our own script averages the atoms' charges, and gives any maximum of the density on a bond between two like atoms of a non-metal or metalloid to those atoms.", "Electrons between the atoms, as in an electride, count as an atom's unless the density has a maximum there.", "The values leave out spin–orbit coupling."], "structure": {"cell": {"a": 10.987, "b": 4.291, "c": 7.207, "beta": 88.25}, "sites": [["Au", "2a", 0, 0, 0], ["Au", "4i", 0.2223, 0, 0.7638], ["Ge", "4i", 0.3637, 0, 0.0486], ["Bi", "4i", 0.1383, 0, 0.3881]], "relaxed_in": "r²SCAN+rVV10", "starting_structure": "a calculated one from the Alexandria database"}, "values": {"mean_charges_e": {"Au": -0.61, "Ge": 0.44, "Bi": 0.47}, "charges_of_unlike_sites_e": {"Au1": -0.51, "Au2": -0.65}, "mean_basin_volumes_Å3": {"Au": 23.9, "Ge": 18.1, "Bi": 31.0}}, "ground_state": {"method": "r²SCAN+rVV10", "program": "our DFT code", "energy_above_hull_meV_per_atom": 123, "magnetic_order": "none"}, "run_times": {"this_property": ["Our DFT code, r²SCAN+rVV10 single point with Bader charges (7 atoms, 576 k-points): 12 s on 16 vCPUs (Intel Xeon)."]}}